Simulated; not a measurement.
{"formula": "Ca2ZrTiAs4", "space_group": "P2/m", "property": "plasma frequency and Fermi velocity", "method": {"name": "r²SCAN", "program": "The DFT code and BoltzTraP2 26.3.1", "known_error": "In our tests on 28 metals, its plasma frequencies missed the measured ones by 13% in the median and were mostly too high, most of all in the magnets Fe and FeSn, at 1.7 and 2.6 times the measured."}, "notes": ["The sums over the Fermi surface are at 300 K, without spin–orbit coupling. The plasma frequency is Drude's, unscreened. All electrons are taken to have one mean free path λ, which isn't calculated. Correlations that make electrons heavier are left out."], "caution": "Some of these results are doubtful; see the notes after them.", "values": {"plasma_frequency_eV": 2.17, "rms_fermi_velocity_1e5_m_per_s": 4.98, "resistivity_times_mean_free_path_1e-16_ohm_m2": 54.0, "lowest_plasma_frequency_eV": 1.87, "highest_plasma_frequency_eV": 2.39, "resistivity_times_mean_free_path_along_best_axis_1e-16_ohm_m2": 45.5, "resistivity_times_mean_free_path_along_worst_axis_1e-16_ohm_m2": 69.4}, "structure": {"cell": {"a": 6.746, "b": 3.899, "c": 7.113, "beta": 108.46}, "sites": [["Ca", "1a", 0, 0, 0], ["Ca", "1e", 0.5, 0.5, 0], ["Zr", "1f", 0, 0.5, 0.5], ["Ti", "1g", 0.5, 0, 0.5], ["As", "2m", 0.2493, 0, 0.7226], ["As", "2n", 0.2695, 0.5, 0.2831]], "relaxed_in": "r²SCAN", "starting_structure": "a calculated one from the Alexandria database"}, "ground_state": {"method": "r²SCAN", "program": "dft", "energy_above_hull_meV_per_atom": 13, "magnetic_order": "none"}, "notes_on_the_results": {"notes": ["The plasma frequency is 2.39 eV at 6° from a, 2.23 along b and 1.87 at 6° from the normal to the ab plane, with a root mean square of 2.17. On their own k-mesh, these sums have 0.16 states per eV and atom at the Fermi level.", "The resistivity times λ is 45.5 × 10⁻¹⁶ Ω m² at 7° from a, 52.2 along b and 69.4 at 7° from the normal to the ab plane, with a harmonic mean of 54.0.", "A check of the slopes at some points suggests that the interpolation makes the plasma frequency about 5% too low."]}, "run_times": {"this_property": ["r²SCAN single point with band energies, 18 runs (8 atoms, 250 k-points): from 9 s (bands at 121 k-points) to 57 s (bands at 2,237 k-points) on 16 vCPUs, summing to 7.6 min.", "BoltzTraP2, band interpolation and Boltzmann transport, 4 runs (8 atoms, 5 bands): from 3 s (121 irreducible k-points) to 25 s (2,360 irreducible k-points) on 4 vCPUs (Intel Xeon), summing to 37 s.", "BoltzTraP2, band interpolation and Boltzmann transport, 2 runs (8 atoms, 5 bands): 97 s (6,488 irreducible k-points) and 12 min (13,424 irreducible k-points) on 32 vCPUs.", "Together these used 9.1 vCPU-hours."]}}